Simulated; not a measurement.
{"formula": "Ca2CuFeO3Se", "space_group": "P4/nmm", "property": "phonon spectrum", "method": {"name": "harmonic phonons by finite displacements in r²SCAN", "program": "Our DFT code for the forces and phonopy 4.13 for the interpolation, with our own scripts for the force constants and sums", "known_error": "In our tests of r²SCAN, 11 of 136 crystals with a measured structure had an imaginary mode, and in 7 crystals whose lowest mode was at 20i to 73i cm⁻¹, VASP's lay within 9 cm⁻¹ of it."}, "notes": ["The force constants are from frozen waves at 10 distinct wavevectors, on a superlattice that is at least 10 Å across.", "Its magnetic state has less symmetry than its space group, as has any distortion that comes with it, which can split modes, and where it makes two kinds of one named point, the softer is listed.", "The LO–TO splitting is from Born charges and ε∞ found by perturbation theory in our DFT code with PBEsol+U, on the crystal as relaxed in PBEsol+U, with a U of 3.5 eV on Fe, so the longitudinal modes and the highest frequency are less sure than the rest.", "The optical frequencies at Γ are without the shift of the longitudinal modes.", "The zone's boundary is listed only where a wave doubles the cell.", "The dispersion's lines are in the reciprocal axes of the conventional cell, and run from Γ up to the wave that doubles the primitive cell. A point with * is interpolated, which is least sure for the lowest branches, and can make a real mode imaginary. At ζ = 0 the longitudinal modes have their shift for that direction. The moments make some equivalent directions unlike. Each line is only one of those, and its indices don't say which.", "A negative frequency is an imaginary one.", "The remaining notes are on the crystal's structure and ground state.", "r²SCAN can choose the wrong magnetic order, or give one to a crystal that really has none."], "caution": "Some of these results are doubtful; see the notes after them.", "structure": {"origin_choice": 2, "cell": {"a": 3.835, "c": 15.341}, "sites": [["Ca", "2c", 0.25, 0.25, 0.199], ["Ca", "2c", 0.25, 0.25, 0.4158], ["Cu", "2a", 0.75, 0.25, 0], ["Fe", "2c", 0.25, 0.25, 0.6836], ["O", "2c", 0.25, 0.25, 0.5608], ["O", "4f", 0.75, 0.25, 0.2947], ["Se", "2c", 0.25, 0.25, 0.896]], "relaxed_in": "r²SCAN", "starting_structure": "a calculated one from the Open Quantum Materials Database"}, "values": {"has_imaginary_modes": true, "most_imaginary_frequency_cm-1": -106, "most_imaginary_at": "M", "highest_frequency_cm-1": 744, "optical_frequencies_at_gamma_cm-1": [28, 31, 56, 57, 60, 60, 70, 71, 87, 101, 101, 101, 118, 118, 136, 162, 162, 163, 163, 166, 187, 195, 196, 223, 223, 228, 235, 239, 240, 250, 251, 258, 298, 298, 299, 299, 301, 393, 459, 599, 599, 599, 599, 674, 678], "highest_longitudinal_frequency_at_gamma_cm-1": 743, "frequencies_at_zone_boundary_cm-1": {"M": [-106, -106, 41, 44, 69, 69, 79, 79, 84, 84, 106, 106, 122, 122, 162, 162, 167, 167, 174, 174, 181, 181, 182, 182, 204, 204, 209, 209, 222, 222, 267, 267, 313, 313, 335, 335, 370, 370, 384, 384, 444, 444, 491, 491, 593, 594, 690, 690], "A": [-106, -105, 40, 43, 69, 69, 79, 79, 84, 84, 106, 106, 122, 122, 161, 161, 169, 169, 173, 173, 177, 177, 185, 185, 203, 203, 211, 211, 222, 222, 267, 267, 313, 313, 335, 335, 370, 370, 384, 384, 444, 444, 491, 491, 594, 594, 690, 690], "Z": [26, 28, 33, 33, 37, 38, 57, 58, 62, 62, 84, 84, 87, 88, 101, 129, 129, 145, 149, 149, 174, 174, 180, 189, 192, 193, 224, 224, 229, 239, 240, 250, 250, 251, 271, 298, 298, 299, 299, 301, 459, 462, 599, 599, 599, 599, 678, 744], "R": [59, 59, 66, 66, 82, 82, 90, 90, 100, 100, 141, 141, 141, 141, 152, 152, 154, 154, 170, 170, 172, 172, 186, 186, 197, 197, 229, 229, 244, 244, 259, 259, 309, 309, 335, 335, 352, 352, 352, 352, 434, 434, 581, 581, 585, 585, 651, 651], "X": [65, 65, 66, 66, 76, 76, 90, 90, 100, 100, 141, 141, 146, 146, 152, 152, 154, 154, 170, 170, 170, 170, 186, 186, 197, 197, 229, 229, 244, 244, 258, 258, 309, 309, 336, 336, 352, 352, 352, 352, 434, 434, 581, 581, 585, 585, 651, 651]}, "dispersion_cm-1": {"(ζ, 0, 0)": {"ζ = 0": [0, 0, 0, 29, 56, 57, 58, 60, 70, 71, 87, 101, 101, 101, 103, 118, 122, 136, 162, 162, 163, 166, 175, 187, 195, 196, 223, 228, 228, 235, 239, 240, 251, 251, 258, 298, 299, 299, 301, 378, 393, 459, 599, 599, 599, 640, 674, 678], "ζ = 1/4*": [39, 51, 59, 70, 77, 77, 81, 84, 91, 95, 98, 122, 128, 129, 130, 135, 141, 161, 167, 167, 169, 172, 175, 185, 198, 198, 224, 225, 226, 236, 245, 256, 267, 275, 298, 302, 323, 323, 376, 388, 396, 412, 575, 591, 591, 623, 663, 670], "ζ = 1/2": [65, 65, 66, 66, 76, 76, 90, 90, 100, 100, 141, 141, 146, 146, 152, 152, 154, 154, 170, 170, 170, 170, 186, 186, 197, 197, 229, 229, 244, 244, 258, 258, 309, 309, 336, 336, 352, 352, 352, 352, 434, 434, 581, 581, 585, 585, 651, 651]}, "(ζ, ζ, 0)": {"ζ = 0": [0, 0, 0, 31, 56, 57, 58, 61, 70, 71, 87, 101, 101, 101, 103, 118, 122, 136, 162, 162, 163, 166, 175, 187, 195, 196, 223, 228, 228, 235, 239, 240, 251, 251, 258, 298, 299, 299, 301, 378, 393, 459, 599, 599, 599, 640, 674, 678], "ζ = 1/4": [-73, 58, 58, 63, 67, 79, 83, 83, 86, 88, 107, 122, 126, 133, 140, 149, 164, 166, 167, 175, 179, 183, 185, 195, 198, 205, 206, 222, 233, 235, 255, 275, 282, 295, 299, 308, 317, 334, 362, 378, 443, 453, 523, 523, 590, 626, 684, 689], "ζ = 1/2": [-106, -106, 41, 44, 69, 69, 79, 79, 84, 84, 106, 106, 122, 122, 162, 162, 167, 167, 174, 174, 181, 181, 182, 182, 204, 204, 209, 209, 222, 222, 267, 267, 313, 313, 335, 335, 370, 370, 384, 384, 444, 444, 491, 491, 593, 594, 690, 690]}, "(0, 0, ζ)": {"ζ = 0": [0, 0, 0, 28, 31, 56, 57, 60, 60, 70, 71, 91, 101, 101, 101, 118, 118, 136, 162, 162, 163, 163, 183, 187, 195, 196, 223, 223, 228, 239, 240, 250, 251, 251, 270, 298, 298, 299, 299, 301, 458, 459, 599, 599, 599, 599, 678, 743], "ζ = 1/4*": [17, 17, 28, 30, 31, 48, 49, 62, 62, 76, 76, 80, 95, 96, 101, 124, 124, 141, 154, 154, 171, 171, 181, 188, 194, 194, 224, 224, 229, 239, 240, 250, 250, 251, 270, 298, 298, 299, 299, 301, 459, 460, 599, 599, 599, 599, 678, 744], "ζ = 1/2": [26, 28, 33, 33, 37, 38, 57, 58, 62, 62, 84, 84, 87, 88, 101, 129, 129, 145, 149, 149, 174, 174, 180, 189, 192, 193, 224, 224, 229, 239, 240, 250, 250, 251, 271, 298, 298, 299, 299, 301, 459, 462, 599, 599, 599, 599, 678, 744]}}, "density_of_states": {"bin_width_cm-1": 40, "percent_of_modes": [1, 11, 11, 11, 16, 9, 8, 6, 6, 4, 2, 2, 1, 1, 4, 2, 2, 2, 0], "percent_imaginary": 1.4}, "mean_frequency_cm-1": null, "zero_point_energy_meV_per_atom": null, "vibrational_entropy_J_per_K_mol_atoms": null, "isochoric_heat_capacity_J_per_K_mol_atoms": null}, "ground_state": {"method": "r²SCAN", "program": "our DFT code", "energy_above_hull_meV_per_atom": 11, "magnetic_order": "antiferromagnetic"}, "notes_on_the_results": {"notes": ["There are imaginary modes at 6 of the 10 wavevectors that were calculated. The lowest calculated mode is 106i cm⁻¹ at M. It has 69% of its kinetic energy on O and 30% on Ca, and moves the atoms mostly perpendicular to c. O moves furthest. So the crystal would distort at 0 K, unless zero-point motion prevents it. Heat can make such a structure stable, which harmonic phonons can't show.", "The sums over the modes don't count as values, since they need every mode to be real. With every imaginary mode, which is 1.4% of all, taken as a real one of the same size, the sums over the zone give a mean frequency of 246 cm⁻¹, a zero-point energy of 45.8 meV per atom, and at 298 K an entropy of 28.5 and a heat capacity of 21.6 J/(K·mol of atoms).", "The forces are those of its calculated antiferromagnetic order at 0 K.", "The remaining notes are on the crystal's structure and ground state.", "Without a U, the gap in r²SCAN of a compound with moments on an open d shell can be several times too narrow."]}, "run_times": {"this_property": ["Our DFT code, r²SCAN single point, 65 runs (spin-polarised): from 1.9 min (32 atoms, 128 k-points) to 8.3 min (64 atoms, 64 k-points) on 16 vCPUs (AMD EPYC), summing to 5.5 h.", "Our DFT code, r²SCAN single point, 32 runs (64 atoms, 64 k-points, spin-polarised): 4.3 to 7.3 min each on 16 vCPUs, summing to 2.9 h.", "Our DFT code, PBEsol+U single point (32 atoms, 18 k-points, spin-polarised): 29 s on 4 vCPUs (AMD EPYC).", "Our DFT code, PBEsol+U single point, 2 runs (32 atoms, spin-polarised): 31 s (100 k-points) and 40 s (128 k-points) on 16 vCPUs (AMD EPYC).", "Our DFT code, PBEsol+U relaxation (32 atoms, 50 k-points, spin-polarised, 6 steps): 40 s on 16 vCPUs (AMD EPYC).", "Our DFT code, PBEsol+U single point with band energies, 5 runs (32 atoms, 100 k-points, spin-polarised): from 36 s (bands at 12 k-points) to 72 s (bands at 66 k-points) on 16 vCPUs (AMD EPYC), summing to 4.1 min.", "Our DFT code, PBEsol+U DFPT permittivity and Born charges with their ground state (32 atoms, 100 k-points, 400-point k-mesh for the field's response in a reduced basis, spin-polarised): 12 min on 32 vCPUs (AMD EPYC).", "phonopy, phonon spectrum and thermal properties from given force constants (16 atoms): 4 s on 4 vCPUs (AMD EPYC).", "phonopy, phonon density of states from given force constants (16 atoms): 2 s on 4 vCPUs (AMD EPYC).", "phonopy, phonon dispersion from given force constants (16 atoms): 1 s on 4 vCPUs (AMD EPYC).", "Together these used 142 vCPU-hours."]}}